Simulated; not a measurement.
{"formula": "BaLa2Ge2S8", "space_group": "Cc", "property": "electric field gradients and quadrupole couplings", "method": {"name": "r²SCAN+rVV10", "program": "dft", "known_error": "In our tests on 74 crystals, 83 quadrupole couplings of various elements lay typically 10% from the measured ones, and within 25% four times in five, though small ones can be far off."}, "notes": ["The gradients are for atoms at rest. Vzz is the tensor's principal value of largest size. A coupling is the size of eQVzz/h, for the isotope's tabulated quadrupole moment Q (Stone, IAEA, INDC(NDS)-0833, 2021). A site's number counts its element's sites in the structure's order.", "The remaining notes are on the crystal's structure and ground state.", "The gap in r²SCAN+rVV10 is typically 20 to 30% too narrow, by our tests."], "caution": "Some of these results are doubtful; see the notes after them.", "values": {"sites": {"Ba": {"Vzz_1e21_V_per_m2": 6.2, "asymmetry": 0.83, "isotope": "137Ba", "quadrupole_coupling_size_MHz": 35.4, "highest_NQR_line_MHz": 19.6}, "La1": {"Vzz_1e21_V_per_m2": -10.8, "asymmetry": 0.42, "Vzz_axis": "at 31° to its shortest bond (to S)", "isotope": "139La", "quadrupole_coupling_size_MHz": 53.6, "highest_NQR_line_MHz": 11.3}, "La2": {"Vzz_1e21_V_per_m2": -9.42, "asymmetry": 0.99, "isotope": "139La", "quadrupole_coupling_size_MHz": 46.9, "highest_NQR_line_MHz": 8.99}, "Ge1": {"Vzz_1e21_V_per_m2": -2.75, "asymmetry": 0.97, "isotope": "73Ge", "quadrupole_coupling_size_MHz": 13.0, "highest_NQR_line_MHz": 1.99}, "Ge2": {"Vzz_1e21_V_per_m2": -3.4, "asymmetry": 0.4, "isotope": "73Ge", "quadrupole_coupling_size_MHz": 16.1, "highest_NQR_line_MHz": 2.65}, "S1": {"Vzz_1e21_V_per_m2": 14.1, "asymmetry": 0.26, "isotope": "33S", "quadrupole_coupling_size_MHz": 23.7, "highest_NQR_line_MHz": 12.0}, "S2": {"Vzz_1e21_V_per_m2": 12.6, "asymmetry": 0.19, "isotope": "33S", "quadrupole_coupling_size_MHz": 21.1, "highest_NQR_line_MHz": 10.6}, "S3": {"Vzz_1e21_V_per_m2": 14.7, "asymmetry": 0.29, "isotope": "33S", "quadrupole_coupling_size_MHz": 24.8, "highest_NQR_line_MHz": 12.6}, "S4": {"Vzz_1e21_V_per_m2": 13.9, "asymmetry": 0.19, "isotope": "33S", "quadrupole_coupling_size_MHz": 23.2, "highest_NQR_line_MHz": 11.7}, "S5": {"Vzz_1e21_V_per_m2": 12.7, "asymmetry": 0.19, "isotope": "33S", "quadrupole_coupling_size_MHz": 21.3, "highest_NQR_line_MHz": 10.7}, "S6": {"Vzz_1e21_V_per_m2": 14.2, "asymmetry": 0.21, "isotope": "33S", "quadrupole_coupling_size_MHz": 23.8, "highest_NQR_line_MHz": 12.0}, "S7": {"Vzz_1e21_V_per_m2": 12.4, "asymmetry": 0.2, "isotope": "33S", "quadrupole_coupling_size_MHz": 20.7, "highest_NQR_line_MHz": 10.4}, "S8": {"Vzz_1e21_V_per_m2": 13.1, "asymmetry": 0.16, "isotope": "33S", "quadrupole_coupling_size_MHz": 21.9, "highest_NQR_line_MHz": 11.0}}}, "structure": {"cell": {"a": 15.631, "b": 9.332, "c": 10.44, "beta": 118.52}, "sites": [["Ba", "4a", 0, 0.0735, 0], ["La", "4a", 0.1746, 0.4432, 0.4849], ["La", "4a", 0.3308, 0.0963, 0.9884], ["Ge", "4a", 0.0888, 0.2669, 0.7224], ["Ge", "4a", 0.2599, 0.2366, 0.2578], ["S", "4a", 0.0034, 0.4057, 0.7897], ["S", "4a", 0.0091, 0.2712, 0.4793], ["S", "4a", 0.1091, 0.0548, 0.8222], ["S", "4a", 0.1165, 0.3358, 0.1798], ["S", "4a", 0.2393, 0.3506, 0.796], ["S", "4a", 0.2626, 0.0134, 0.19], ["S", "4a", 0.33, 0.2366, 0.5006], ["S", "4a", 0.3367, 0.3661, 0.1636]], "relaxed_in": "r²SCAN+rVV10", "starting_structure": "a guess, made by putting other elements into another crystal's structure, and relaxing or resizing it with learned potentials"}, "ground_state": {"method": "r²SCAN+rVV10", "program": "dft", "energy_above_hull_meV_per_atom": 0, "magnetic_order": "none"}, "notes_on_the_results": {"notes": ["Where the asymmetry is near 1, Vzz's sign and axis say little."]}, "run_times": {"this_property": ["r²SCAN+rVV10 single point with electric field gradients (26 atoms, 60 k-points): 34 s on 16 vCPUs (AMD EPYC)."]}}